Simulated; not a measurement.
{"formula": "Sc2Mg2Cu2AuZn", "space_group": "P-4m2", "property": "Bader charges", "method": {"name": "r²SCAN, with Bader's analysis of the density", "program": "our DFT code", "known_error": "In our tests on over 100 crystals, our DFT code's and VASP's mean charges of an element differed by 0.01 e in the median, and by about 0.3 e at most, in perchlorates, where our DFT code's match a calculation with all the electrons."}, "notes": ["Sites are numbered by element in the order of the structure's list, and are given only where an element's atoms differ by 0.05 e or more.", "A Bader charge is not an oxidation state: in a salt it's usually smaller, and in an alloy it also counts how the atoms share the space.", "Our own script averages the atoms' charges, and gives any maximum of the density on a bond between two like atoms of a non-metal or metalloid to those atoms.", "Electrons between the atoms, as in an electride, count as an atom's unless the density has a maximum there.", "The values leave out spin–orbit coupling."], "values": {"mean_charges_e": {"Sc": 1.52, "Mg": 1.56, "Cu": -1.29, "Au": -2.09, "Zn": -1.47}, "charges_of_unlike_sites_e": {"Cu1": -1.19, "Cu2": -1.4}, "mean_basin_volumes_Å3": {"Sc": 11.4, "Mg": 6.0, "Cu": 22.7, "Au": 30.4, "Zn": 25.2}}, "structure": {"cell": {"a": 4.575, "c": 6.485}, "sites": [["Sc", "2g", 0, 0.5, 0.2514], ["Mg", "2g", 0, 0.5, 0.7481], ["Cu", "1a", 0, 0, 0], ["Cu", "1c", 0.5, 0.5, 0.5], ["Au", "1b", 0.5, 0.5, 0], ["Zn", "1d", 0, 0, 0.5]], "relaxed_in": "r²SCAN", "starting_structure": "a calculated one from the Open Quantum Materials Database"}, "ground_state": {"method": "r²SCAN", "program": "our DFT code", "energy_above_hull_meV_per_atom": 37, "magnetic_order": "none"}, "run_times": {"this_property": ["Our DFT code, r²SCAN single point with Bader charges (8 atoms, 640 k-points): 37 s on 4 vCPUs (AMD EPYC)."]}}